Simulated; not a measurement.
{"formula": "YMo2SiC", "space_group": "Cmcm", "property": "optical response and colour of a metal", "method": {"name": "r²SCAN", "program": "dft", "known_error": "In our tests on 21 metals, its reflectance near 633 nm missed the measured one by 4 percentage points in the median, but by 19 to 28 in copper, TiN and AuAl₂, and in an earlier test by 38 in VN."}, "notes": ["The spectrum is that of independent particles, without local fields or spin–orbit coupling. The free electrons' damping isn't calculated, but taken as 0.1 eV. The transitions between bands are smeared by 0.1 eV, and their lifetimes, which would smooth peaks and dips, are left out.", "A reflectance is a flat surface's at normal incidence, and the colour is that of its mirror reflection in daylight. They and ε are means over polarisations. The film is free-standing and has that mean ε, and the sunlight is AM1.5G. The sphere is far smaller than the wavelength, and a value for a range is a mean over photon energy. The dip is the lowest clear local minimum from 390 to 750 nm, and its place is only rough.", "The lowest plasmon is taken as the first energy at which ε₁ rises through zero with an ε₂ under 2, or under 5 if that zero is sharp. The strongest peak of energy loss can lie far higher. Over 8 eV ε₁ often grazes zero, so the plasmon can be many eV wide, and another zero could have counted. Its energy hasn't been tested against measurement."], "values": {"unscreened_plasma_energy_of_free_electrons_eV": 3.23, "least_unscreened_plasma_energy_over_polarisations_eV": 1.84, "polarisation_of_plasmon_and_onset": "along c", "lowest_plasmon_eV": 17.6, "interband_onset_eV": null, "reflectance_percent": {"450 nm": 47, "550 nm": 51, "633 nm": 54, "650 nm": 54}, "permittivity_at_633_nm": {"ε1": 0.82, "ε2": 21}, "dip_in_reflectance": {"wavelength_nm": 470, "reflectance_percent": 46}, "interband_ε2": {"0.5 eV": 31, "0.75 eV": 46, "1 eV": 35, "1.25 eV": 35, "1.5 eV": 30, "2 eV": 21, "3 eV": 16, "5 eV": 8.9}, "colour_CIELAB": {"L*": 77, "a*": 3, "b*": 5, "C*": 5}, "sunlight_absorbed_by_an_opaque_piece_percent": 44, "daylight_through_a_10_nm_film_percent": 26, "width_of_hyperbolic_range_eV": 0.05, "absorption_of_a_small_sphere_in_water_um2_per_um3": {"400 to 700 nm": 15, "700 to 1350 nm": 4.5}, "mean_interband_ε2_from_800_to_2500_nm": 37}, "structure": {"cell": {"a": 3.707, "b": 11.368, "c": 7.648}, "sites": [["Y", "4c", 0, 0.4654, 0.25], ["Mo", "8f", 0, 0.1697, 0.0593], ["Si", "4c", 0, 0.7463, 0.25], ["C", "4a", 0, 0, 0]], "relaxed_in": "r²SCAN", "starting_structure": "a guess, made by putting other elements into another crystal's structure, and relaxing or resizing it with learned potentials"}, "ground_state": {"method": "r²SCAN", "program": "dft", "energy_above_hull_meV_per_atom": 23, "magnetic_order": "none"}, "notes_on_the_results": {"notes": ["The free electrons' plasma energy is 3.23 eV (1.8 along a, 2.7 along b and 4.5 along c). The plasmon is given for light polarised along c, where the crystal conducts best. That polarisation's ε₁ first rises through zero at 0.95 eV, but with an ε₂ of 30 that is too damped to count as a plasmon. The lowest zero that is sharp, or has little loss, is the plasmon at 17.60 eV.", "Up to 8 eV, the mean ε₂ of the transitions between bands has a local peak of 46 at 0.8 eV. For light polarised along c, the ε₂ of the transitions between bands is already over 1 at 0.3 eV, the lowest energy that is looked at, so no onset is given. A clear window, in which it stays under 1 just above the plasmon, is looked for only where the plasmon lies under 5 eV.", "At 633 nm, by axis, ε is 6.3 + 20i along a, −4.6 + 23i along b and 0.80 + 21i along c. Depending on the polarisation, it reflects 49% along a, 60% along b and 53% along c, a contrast of 11 points.", "The absorption of a small sphere of it in water has no strong, clear peak between 0.5 and 5 eV, but rises to 48 μm² per μm³ by 5 eV. The sphere's plasmon needs ε₁ near −3.5 and a small ε₂.", "From 0.45 eV to 0.50 eV the crystal is hyperbolic: ε₁ is negative for one polarisation and positive for another, and in both larger in size than ε₂. The loss matters least at 0.48 eV, where ε is 26 + 31i along a, 49 + 46i along b and −45 + 38i along c. Its lower end is set by the positive ε₁, and just beyond it ε is 42 + 42i along b. Its upper end is set by the negative ε₁, and just beyond it ε is −37 + 37i along c."]}, "run_times": {"this_property": ["r²SCAN single point with independent-particle optics (10 atoms, 400 k-points, 127 bands, k·p interpolation between the k-points): 2.1 min on 4 vCPUs (AMD EPYC)."]}}